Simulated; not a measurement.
{"material": "amorphous W₃₃Te₆₇ oxide", "family": "optical oxide films and glasses", "design": {"base": "Te", "second": "W", "second_percent": 33, "third": null, "third_percent": 0, "fourth": null, "fourth_percent": 0}, "nominal_atomic_percent": {"O": 69.97, "Te": 20.12, "W": 9.91}, "method": "One cell of this glass, which learned potentials quenched from the melt and DFT then relaxed. One cell's values scatter about the glass's. Springs kept the hot anions from pairing. So fast a quench leaves more disorder than a real glass has, and the composition may really crystallise or unmix. VASP then calculated the cells in r²SCAN+rVV10 at one k-point, without spin. A cell counts as relaxed if no force is over 0.15 eV/Å. A learned potential proposes how the ions follow a strain or a field, and directions in which it slides are pinned. That can leave one cell's modulus a fifth too high. The moduli are Voigt's averages, an upper bound. Neighbours are counted within 1.32 times the cation's usual distance to its three nearest anions, and their means are over the cations. The mean bond length averages each kind of bond's median. The formation energy is from the elements' crystals and molecules, whose runs had their own cutoff and k-meshes, with no correction. The electrons' responses are plain r²SCAN's. The spectrum is of independent electrons on a finer mesh, with the empty bands raised by HSE06's shift. Tauc's line is fitted where α is 30,000 to 200,000 per cm, and no gap is given where it ends well below the cells' lowest transitions. The index is at 633 nm, from ε∞ in a finite field, with that spectrum's dispersion.", "check_against_measurements": {"summary": "Against measurements on dense films and bulk glasses of oxides and oxynitrides, this method's mean error, and its root-mean-square error in a change, were: density 1% low and 5% (45 cases); Young's modulus 18% low and 21% (29 cases); index 1% high and 3% (34 cases); dielectric constant κ 3% low and 37% (76 cases); Tauc gap 13% low and 23% (31 cases, and 1 with no value). Over amorphous materials of all sorts, they were 1% high and 2% for 50 bond lengths, and 1% high and 13% for 53 coordination numbers. No formation energy or thermal conductivity was compared.", "properties": {"density": {"bar": "met", "least_change_taken_as_resolved": "12%"}, "Young's modulus": {"bar": "missed, with an error in a change of 21% (23% among films), against a bar of 11% and 64% for predicting no change", "least_change_taken_as_resolved": "26%"}, "refractive index": {"bar": "missed, with an error in a change of 4.1% among films, against a bar of 3.5% and 19% for predicting no change", "least_change_taken_as_resolved": "7%"}, "dielectric constant κ": {"bar": "missed, with an error in a change of 37% (45% among films), against a bar of 15% and 90% for predicting no change", "least_change_taken_as_resolved": "57%"}, "Tauc gap": {"bar": "missed, with an error in a change of 23%, against a bar of 9% and 39% for predicting no change", "least_change_taken_as_resolved": "26%"}, "mean bond length": {"bar": "missed, with an error in a change of 2.7% among films, against a bar of 2% and 22% for predicting no change", "least_change_taken_as_resolved": "4%"}, "mean coordination number": {"bar": "missed, with an error in a change of 13% (15% among films), against a bar of 10% and 69% for predicting no change", "least_change_taken_as_resolved": "17%"}}}, "atoms_in_the_cell": {"O": 70, "Te": 20, "W": 10}, "density_g_per_cm3": 5.802, "youngs_modulus_gpa": 39.734, "mean_coordination": 4.633, "mean_bond_length_angstrom": 1.933, "formation_energy_ev_per_atom": -1.542, "bulk_modulus_gpa": 31.717, "shear_modulus_gpa": 15.386, "failures": [], "structure_from_the_learned_potential": {"cubic_cell_side_angstrom": 11.547, "positions_angstrom": {"O": [[6.449, 1.409, 10.888], [0.036, 3.504, 9.77], [6.959, 8.691, 4.21], [9.975, 6.596, 2.398], [1.474, 2.39, 2.647], [11.534, 8.497, 1.296], [9.588, 0.249, 9.169], [8.254, 2.399, 1.057], [4.825, 6.07, 6.196], [5.058, 3.829, 11.249], [6.508, 10.126, 6.51], [9.776, 0.104, 1.714], [6.305, 3.583, 4.224], [8.622, 1.314, 3.649], [6.118, 2.786, 6.768], [4.767, 10.778, 11.13], [0.576, 7.773, 7.437], [4.284, 4.255, 8.213], [9.254, 3.808, 3.348], [2.731, 4.129, 1.109], [0.75, 6.005, 0.895], [3.128, 6.913, 8.034], [0.186, 10.224, 10.144], [8.791, 7.124, 7.48], [9.562, 9.784, 11.514], [9.269, 9.254, 2.622], [4.563, 8.43, 2.814], [1.272, 5.072, 7.911], [2.395, 0.443, 3.801], [10.957, 1.296, 11.173], [2.479, 10.926, 10.033], [6.571, 5.24, 8.196], [10.366, 2.457, 7.504], [1.846, 8.038, 9.999], [2.844, 6.795, 4.392], [0.01, 10.381, 3.449], [4.653, 10.576, 8.559], [4.189, 11.033, 2.352], [9.694, 4.674, 0.638], [3.747, 4.369, 4.189], [9.028, 2.817, 9.947], [4.47, 2.149, 2.834], [7.932, 7.934, 10.038], [4.709, 1.533, 8.923], [1.141, 0.19, 6.067], [4.153, 11.337, 5.92], [6.308, 1.14, 4.807], [2.072, 1.807, 11.103], [0.619, 1.063, 8.994], [10.893, 10.228, 7.479], [1.768, 2.812, 5.426], [8.546, 0.934, 6.362], [7.019, 0.329, 8.403], [2.262, 5.101, 10.254], [0.807, 11.129, 0.994], [11.275, 6.558, 9.759], [2.307, 9.868, 7.509], [4.614, 6.195, 10.021], [4.456, 6.123, 1.236], [3.143, 9.123, 0.544], [7.242, 10.311, 10.439], [7.299, 5.375, 1.621], [7.943, 6.14, 4.212], [6.533, 10.168, 1.591], [9.007, 10.234, 5.278], [4.559, 8.61, 5.422], [5.989, 7.57, 8.244], [8.66, 5.404, 9.75], [5.62, 8.394, 0.106], [0.962, 4.933, 3.345]], "Te": [[7.791, 2.338, 5.161], [5.514, 10.24, 4.914], [0.881, 1.396, 4.565], [8.192, 10.829, 7.137], [9.663, 1.989, 2.212], [3.071, 1.113, 2.094], [10.008, 9.945, 9.612], [5.827, 3.113, 8.582], [10.693, 6.884, 0.544], [0.946, 4.069, 1.572], [3.334, 0.025, 7.646], [8.19, 3.952, 11.256], [1.799, 3.645, 9.093], [3.462, 9.297, 10.186], [7.512, 8.954, 0.259], [8.822, 8.597, 4.375], [2.11, 4.97, 4.885], [0.739, 9.776, 6.383], [4.788, 2.582, 4.725], [4.758, 6.969, 4.383]], "W": [[10.488, 1.964, 9.139], [1.176, 6.832, 8.797], [10.864, 10.165, 1.884], [4.775, 9.531, 1.445], [3.979, 5.166, 11.446], [8.602, 5.401, 2.787], [5.958, 0.093, 9.917], [4.781, 6.224, 8.039], [7.771, 6.639, 8.772], [0.972, 0.443, 10.849]]}}, "structure_relaxed_by_dft": {"cubic_cell_side_angstrom": 11.64, "positions_angstrom": {"O": [[6.523, 1.422, 10.928], [0.068, 3.53, 9.89], [7.019, 8.821, 4.196], [9.978, 6.673, 2.373], [1.531, 2.44, 2.675], [11.547, 8.557, 1.267], [9.638, 0.281, 9.303], [8.328, 2.375, 1.062], [4.87, 6.154, 6.267], [5.087, 3.848, 11.375], [6.597, 10.194, 6.51], [9.931, 0.158, 1.752], [6.372, 3.538, 4.259], [8.651, 1.331, 3.657], [6.173, 2.829, 6.823], [4.824, 10.884, 11.173], [0.576, 7.9, 7.519], [4.345, 4.287, 8.267], [9.221, 3.847, 3.354], [2.732, 4.196, 1.118], [0.7, 6.046, 0.945], [3.139, 6.919, 8.128], [0.168, 10.328, 10.212], [8.869, 7.138, 7.599], [9.622, 9.952, 11.61], [9.315, 9.394, 2.632], [4.62, 8.485, 2.831], [1.253, 5.141, 8.006], [2.393, 0.451, 3.816], [11.093, 1.304, 11.289], [2.503, 10.973, 10.107], [6.624, 5.289, 8.282], [10.452, 2.473, 7.63], [1.896, 8.136, 10.053], [2.928, 6.805, 4.419], [0.019, 10.42, 3.451], [4.668, 10.687, 8.602], [4.162, 11.095, 2.324], [9.696, 4.689, 0.705], [3.824, 4.368, 4.27], [9.176, 2.865, 10.1], [4.524, 2.079, 2.919], [7.952, 8.012, 10.128], [4.787, 1.563, 8.972], [1.147, 0.219, 6.095], [4.202, 11.378, 5.961], [6.373, 1.123, 4.898], [2.138, 1.741, 11.223], [0.627, 1.061, 9.094], [10.992, 10.396, 7.558], [1.8, 2.821, 5.454], [8.621, 0.926, 6.402], [7.061, 0.295, 8.425], [2.29, 5.121, 10.348], [0.815, 11.168, 0.99], [11.414, 6.626, 9.866], [2.308, 9.988, 7.53], [4.664, 6.201, 10.1], [4.48, 6.185, 1.219], [3.201, 9.193, 0.502], [7.294, 10.402, 10.473], [7.3, 5.388, 1.568], [7.94, 6.214, 4.156], [6.555, 10.251, 1.576], [9.102, 10.271, 5.33], [4.636, 8.668, 5.463], [6.034, 7.61, 8.336], [8.673, 5.456, 9.916], [5.671, 8.476, 0.091], [1.056, 4.971, 3.37]], "Te": [[7.855, 2.325, 5.188], [5.568, 10.293, 4.94], [0.91, 1.423, 4.593], [8.252, 10.921, 7.167], [9.714, 2.032, 2.251], [3.1, 1.124, 2.131], [10.07, 10.074, 9.725], [5.885, 3.143, 8.63], [10.753, 6.922, 0.548], [0.967, 4.102, 1.617], [3.364, 0.01, 7.655], [8.237, 3.939, 11.372], [1.787, 3.726, 9.161], [3.513, 9.386, 10.247], [7.544, 9.073, 0.209], [8.875, 8.688, 4.362], [2.189, 4.988, 4.917], [0.705, 9.921, 6.443], [4.86, 2.558, 4.79], [4.825, 7.016, 4.461]], "W": [[10.603, 1.963, 9.262], [1.195, 6.94, 8.862], [10.937, 10.25, 1.891], [4.808, 9.59, 1.457], [3.999, 5.187, 11.545], [8.607, 5.445, 2.739], [5.991, 0.114, 9.955], [4.82, 6.255, 8.138], [7.818, 6.683, 8.883], [0.997, 0.413, 10.951]]}}, "run_times": ["melt and quench on the learned potential PET-MAD-S 1.6 (with VASP's single points, to correct its pressure), 6 runs (100 to 103 atoms): 9,559 to 16,918 s each on 4 vCPUs (AMD EPYC).", "r²SCAN+rVV10 relaxation in VASP, 6 runs (100 to 103 atoms): 593 to 2,035 s each on 16 vCPUs (AMD EPYC, Intel Xeon).", "r²SCAN response to a field in VASP, 4 runs (100 atoms): 1,675 to 4,280 s each on 16 vCPUs (AMD EPYC, Intel Xeon).", "r²SCAN+rVV10 force constants in VASP, 4 runs (100 atoms): 651 to 1,000 s each on 16 vCPUs (AMD EPYC, Intel Xeon).", "r²SCAN+rVV10 elastic constants in VASP, 6 runs (100 to 103 atoms): 1,123 to 1,516 s each on 16 vCPUs (AMD EPYC).", "HSE06 levels in VASP, 4 runs (100 atoms): 287 to 549 s each on 16 vCPUs (AMD EPYC).", "r²SCAN optical spectrum in VASP, 4 runs (100 atoms): 862 to 1,295 s each on 16 vCPUs (AMD EPYC)."]}